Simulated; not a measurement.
{"formula": "AgSbS2", "space_group": "C2/c", "property": "point defect", "of": {"defect": "Sn on Sb's site"}, "method": {"name": "HSE06 supercell at one k-point, with the atoms held where r²SCAN left them after a search in PBEsol, and corrected for its size", "program": "VASP 6.6.1, with our DFT code for the band gap and the permittivities, and pydefect 0.10.1 for the correction", "known_error": "Twenty donors' levels were 0.13 eV from measured ones on average, but the eight deeper than 0.1 eV were 0.3 off and the worst 1.2."}, "notes": ["Charges from +1 to −1 were calculated, in a supercell of 80 atoms whose images lie 12.8 Å apart. There, at one mean-value k-point, away from Γ, VASP relaxed eight defect structures with PBEsol, and then, with r²SCAN, the best at each charge that the defect held. A relaxation stops, often at its first step in the second functional, once it is predicted to gain under 4 meV more in the first or 8 meV in the second, and that gain is counted. One that runs out of steps may have up to 50 meV left. The size correction (after Kumagai and Oba) uses a static permittivity of 11 to 21 by axis.", "Only the nearest neighbours are listed, so longer bonds may be left out.", "The remaining notes are on the crystal's structure and ground state.", "r²SCAN puts Cu's and Ag's filled d levels too high, so such a compound's gap is typically 0.6 to 1.1 eV too narrow, and can close."], "caution": "The crystal's structure or ground state is in some doubt; see the notes after the results.", "values": {"host_band_gap_eV": 2.12, "stable_charges": [0, -1], "transition_levels": [{"charges": "0/-1", "above_valence_band_eV": 0.64, "below_conduction_band_eV": 1.48}]}, "structure": {"cell": {"a": 12.796, "b": 4.627, "c": 13.274, "beta": 98.65}, "sites": [["Ag", "4a", 0, 0, 0], ["Ag", "4e", 0, 0.4918, 0.25], ["Sb", "8f", 0.2451, 0.0244, 0.8722], ["S", "8f", 0.1087, 0.3075, 0.4142], ["S", "8f", 0.1439, 0.1522, 0.699]], "relaxed_in": "r²SCAN", "starting_structure": "a measured one from the Crystallography Open Database"}, "ground_state": {"method": "r²SCAN", "program": "our DFT code", "energy_above_hull_meV_per_atom": 0, "magnetic_order": "none"}, "notes_on_the_results": {"notes": ["VASP then ran HSE06 on three of the defect's structures and on the perfect cell, with the atoms held. Those are the states that were stable in r²SCAN or might become so, and the hybrid hasn't tested any other charge. The valence-band top is the perfect cell's highest level, moved by r²SCAN's step from its k-point to the true top, and the gap of 2.1 eV is HSE06's by our DFT code. These values leave out spin–orbit coupling, which narrows the ground state's gap by 0.03 eV.", "As the Fermi level rises through the gap, the defect's charge goes from 0 to −1. (0/−1) lies 0.64 eV above the valence-band top and 1.48 eV below the conduction-band bottom. No positive state was found to be stable in the gap.", "Counting from the valence-band top, the study from r²SCAN's energies, in the same gap, has (0/−1) at 0.72 eV.", "At a charge of −1, it has 3 S at 2.58 to 2.68 Å, where Sb had 3 S at 2.45 to 2.53 Å. At a charge of 0, with one unpaired electron and 35% of the atoms' spin on one Sn, it has 3 S at 2.48 to 2.57 Å, where Sb had 3 S at 2.45 to 2.53 Å.", "The remaining notes are on the crystal's structure and ground state.", "Learned potentials relaxed some other structures of this formula and put them higher, and DFT didn't calculate them, so one may still be lower."]}, "run_times": {"this_property": ["Our DFT code, r²SCAN single point (16 atoms, 30 k-points): 12 s on 4 vCPUs (AMD EPYC).", "Our DFT code, HSE06 single point with band energies (16 atoms, 30 k-points, bands at 4 k-points): 2.3 min on 16 vCPUs (AMD EPYC).", "Our DFT code, r²SCAN single point with band energies (16 atoms, 60 k-points, bands at 4 k-points): 20 s on 4 vCPUs (AMD EPYC).", "Our DFT code, r²SCAN DFPT Γ-point phonons, permittivity and Born charges with their ground state (16 atoms, 40 k-points, further k-points of its own for the field's response): 3.3 min on 16 vCPUs (AMD EPYC).", "pydefect, finite-size charge corrections, 14 runs: 2 to 4 s each on 4 vCPUs, summing to 34 s.", "Its runs, timed or not, include those on the perfect crystal, and the semilocal search for the defect's structures."]}}